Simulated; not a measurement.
{"formula": "ZnSb2O6", "space_group": "P4_2/mnm", "property": "relaxed structure and ground state", "method": {"name": "SCAN", "program": "VASP 6.6.1", "in_general": "The crystal is relaxed with density functional theory in VASP, a plane-wave PAW code, using SCAN, a meta-GGA functional, with spin. DFT starts from a learned potential's guess (PET-MAD or PET-OMat) where that lies near the starting structure, and from the starting structure too where the guess goes far. A few collinear magnetic orders are tried wherever a moment survives, and the relaxation keeps the starting symmetry unless such an order lowers it. All this is at 0 K, for perfectly ordered crystals, without zero-point energy, spin–orbit coupling, a Hubbard U or long-range dispersion forces. VASP gives the energies, forces and stresses, and our own optimiser moves the atoms and the cell, with the stress corrected for the finite cutoff."}, "values": {"volume_Å3_per_atom": 11.31, "density_g_per_cm3": 6.6, "formation_energy_eV_per_atom": -1.531, "band_gap_eV": 1.53, "least_direct_gap_eV": 1.53, "magnetic_order": "none"}, "structure": {"cell": {"a": 4.681, "c": 9.295}, "sites": [["Zn", "2a", 0, 0, 0], ["Sb", "4e", 0, 0, 0.3322], ["O", "4f", 0.3108, 0.3108, 0], ["O", "8j", 0.3011, 0.3011, 0.3271]], "relaxed_in": "SCAN", "starting_structure": "a measured one from the Crystallography Open Database", "before_relaxation": {"space_group": "P4_2/mnm", "cell": {"a": 4.664, "c": 9.263}, "sites": [["Zn", "2a", 0, 0, 0], ["Sb", "4e", 0, 0, 0.3322], ["O", "4f", 0.315, 0.315, 0], ["O", "8j", 0.304, 0.304, 0.325]]}}, "measured": ["Measured at an unlisted temperature: a = 4.664 Å and c = 9.263 Å (Ercit et al., The Canadian Mineralogist, 2002; COD 9004697). The relaxed volume is 1.1% larger. In the measured cell, the relaxed fractional coordinates put every atom within 0.03 Å of its measured place."], "notes_on_the_results": {"notes": ["Relaxed ZnSb₂O₆: space group P4_2/mnm, 18 atoms in the primitive cell, 11.31 Å³ per atom, 6.60 g/cm³", "Neighbours: Zn has 6 O (2 at 2.06 and 4 at 2.08 Å) [ZnO₆ octahedron, angles 79 to 101°]. Sb has 6 O (2 at 1.98, 2 at 1.99 and 2 at 2.00 Å) [SbO₆ octahedron, angles 78 to 100°]. O1 has 2 Sb at 2.00 Å and 1 Zn at 2.06 Å. O2 has 2 Sb at 1.98 and 1.99 Å and 1 Zn at 2.08 Å. The shortest Zn–Sb distance is 3.09 Å and Sb–Sb 3.12 Å.", "Formation energy: −1.531 eV per atom, from hcp Zn (space group P6_3/mmc), rhombohedral Sb (space group R-3m) and O₂ molecules.", "Magnetism: no moments survive from a start with parallel spins.", "Band gap (SCAN): 1.53 eV, direct, at Γ. The valence bands are as high at a point near k = (0.43, 0, 0), to within 0.01 eV. Here k is in the reciprocal axes of the conventional cell."]}, "run_times": {"this_calculation": ["VASP, SCAN single point, 2 runs (18 atoms): 7.9 min (100 k-points) and 9.6 min (32 k-points, spin-polarised, light settings) on 4 vCPUs (AMD EPYC).", "The learned potential PET-OMat, finite-difference Hessian to precondition DFT's relaxation (18 atoms): 10 s on 4 vCPUs (AMD EPYC).", "VASP, SCAN relaxation (18 atoms, 32 k-points, 3 steps): 6.4 min on 16 vCPUs (AMD EPYC).", "VASP, SCAN single point with band energies (18 atoms, 75 k-points, bands at 73 k-points): 8.3 min on 16 vCPUs (AMD EPYC).", "Together these used 5.1 vCPU-hours."]}}